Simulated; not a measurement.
{"formula": "Sc2NbSi2", "space_group": "P4/mbm", "property": "magnetic ground state among collinear orders", "method": {"name": "r²SCAN", "program": "dft", "known_error": "On metals with no moment on V to Ni or in an f shell in our tests, it told rightly whether a magnet has a net moment or is an antiferromagnet in 4 of 7, gave moments to 7 of 18 that have no magnetic order, and made weak magnets' moments several times too large. Its competing phases and elements may have used any of our builds. Put on one zero, their energies agreed within 0.13 meV per atom in nine of ten, but about one magnetic run in fifty ended in another state."}, "notes": ["The moments are spins alone, and a site's is that within a sphere whose radius is about 0.4 of its atom's shortest bond."], "caution": "Some of these results are doubtful; see the notes after them.", "structure": {"cell": {"a": 6.897, "c": 3.81}, "sites": [["Sc", "4g", 0.1755, 0.6755, 0], ["Nb", "2b", 0, 0, 0.5], ["Si", "4h", 0.3747, 0.8747, 0.5]], "relaxed_in": "r²SCAN", "starting_structure": "a calculated one from the Alexandria database"}, "values": {"magnetic_order": "antiferromagnetic", "kind_of_order_is_decided_in_this_method": true, "net_moment_μB_per_formula_unit": 0.0, "site_moments_μB": {"Nb": [0.83, -0.83], "Si": [0.04, -0.04]}, "list_of_orders": [{"order": "the ground state's order (spins opposed in all of the Nb–Nb pairs at 3.78 Å and none at 4.87 Å)", "energy_meV_per_magnetic_atom": -38}, {"order": "spins opposed in all of the Nb–Nb pairs at 3.78 Å and all at 4.87 Å (0.3 μB on Nb)", "energy_meV_per_magnetic_atom": -2.4}, {"order": "spins opposed in all of the Nb–Nb pairs at 3.78 Å and half at 4.87 Å (0.3 μB on Nb)", "energy_meV_per_magnetic_atom": -1.5}, {"order": "no moments", "energy_meV_per_magnetic_atom": 0}]}, "ground_state": {"method": "r²SCAN", "program": "dft", "energy_above_hull_meV_per_atom": 105}, "notes_on_the_results": {"notes": ["By their coarse meshes of k-points, the list's energies can be several meV off.", "Spins are opposed in all of the Nb–Nb pairs at 3.81 Å and in none at 4.88 Å. The spins form alternating (001) layers, 3.8 Å apart. Only some starts reach its moments, and DFT often gives such a metal moments that the real one lacks, so this one's may not be real.", "This is the lowest state found from 11 collinear starts. The list's distances and energies, per Nb, are from rougher runs with fewer k-points, on the structure relaxed from parallel spins. With the two compared states relaxed and with the full k-points, this state lies 47 meV per Nb below the state without moments."]}}